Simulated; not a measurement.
{"material": "amorphous SiO₂/largely crystalline HfO₂ with an oxide layer of 50% La and 50% Li", "family": "dipole layers between amorphous silica and largely crystalline hafnia", "design": {"dopant": "La", "codopant": "Li", "share": 50}, "added_cations_1e14_per_cm2": {"La": 3.63, "Li": 3.63}, "method": "Learned potentials made this structure. NEP89 quenched the two films, and PET-MAD relaxed them, and then, with every mass set to 25 u, melted the middle of the stack at 5000 K, held it at 3200 K for 4.5 ps, cooled it to 1400 K in 9 ps and then to 100 K, and relaxed it. r²SCAN at 500 eV (PAW, Γ point, dipole correction) then relaxed it for up to 12 steps, towards 0.12 eV/Å. Atoms tagged 0 stayed where the potentials put them, and those tagged 2 moved as one body. The undoped stacks' and crystalline oxides' values were calculated beforehand in the DFT code, with the same PAW files. A threshold shift is the vacuum step of a blank, which is the same stack with a layer of HfO₂, less this stack's.", "check_against_measurements": "This method missed its check: for six elements, differences between mean shifts were 0.32 V off, where 0.25 was allowed and predicting no change gives 0.44. That supports a large change's direction, and not its size. The other quantities are unchecked. No measured shift was compared for Li.", "limits": "There is no silicon channel, gate metal or fixed charge, and the layer was put at the interface by hand. The potentials have no explicit long-range electrostatics. PET-MAD's energies favour large dipoles more than r²SCAN's do, so it probably exaggerates differences between layers. The slab's free faces can set its gap. The melt's height is fixed by an assumed volume for each oxide, which the added thickness mostly repeats.", "note": "This is one small glass. Its step scatters from glass to glass by 0.6 to 1.2 V, depending on the layer, so only the mean of many is a prediction. A state's shares are as the DFT code divides it among the atoms, and another division would give other shares.", "zero_of_the_shifts": "The blank only adds HfO₂ to HfO₂, which should shift nothing, yet its vacuum step lies 0.26 ± 0.05 V from that of the stack with no layer, for an unknown cause. So the zero of these shifts is unsure by about that much, and those from the blank were mostly more negative than the measured ones.", "threshold_shift_of_all_cells_V": {"mean": -0.989, "standard_error": 0.079, "cells": 128, "mean_from_the_stack_with_no_layer": -0.724}, "r2SCAN": {"vacuum_step_hafnia_less_silica_eV": -1.054, "slab_gap_eV": 4.109, "highest_filled_state_shares": {"Si": 0.0, "O": 0.94, "Hf": 0.03, "Li": 0.01, "La": 0.01}, "lowest_empty_state_shares": {"Si": 0.0, "O": 0.43, "Hf": 0.52, "Li": 0.0, "La": 0.05}, "threshold_shift_V": -0.194, "largest_force_left_eV_per_angstrom": 0.095, "dopants": {"La": {"effective_coordination_number": 5.24, "oxygen_bond_angstrom": 2.407, "share_of_its_oxygens_on_Si": 0.39, "share_of_its_oxygens_on_Hf": 0.83}, "Li": {"effective_coordination_number": 3.07, "oxygen_bond_angstrom": 1.953, "share_of_its_oxygens_on_Si": 0.75, "share_of_its_oxygens_on_Hf": 0.5}}, "Si_O_Si_bridges": 42, "oxygens_on_one_Si": 13, "O_O_bonds": 0}, "structure_from_the_learned_potentials": {"cell_angstrom": [10.5, 10.5, 28.0], "elements": "Si O O O O O O Si O Si O O Si O Si Si O O O O O O O Si O Si Si Si O Si O O Si O Si O O O Si Si O O O O O O Si Si O O O O O O Si Si O O O O O Si Si O O O O Si O Si O Si Hf O O Hf O O Hf Hf Hf O O Hf O O Hf O O O O O O Hf Hf O O Hf O O O O O O O O Hf O O Hf O O Hf Hf O O Hf O O O O O O Hf O Hf O O O Hf O O O Hf Hf Hf Hf O O O O O Hf Hf Li O Li O La O La La O Li O O O Li La O", "tags": "1110101010101110100110010101011000111110100101100001110011010011010000012111122211122211212122121112111211122212212212112221211112122121212122221111111111111111", "positions_angstrom": [[4.584, 3.246, 13.151], [2.423, 9.72, 11.593], [8.291, 8.645, 14.525], [4.388, 4.452, 5.948], [9.334, 5.663, 10.334], [7.135, 4.186, 5.881], [1.727, 8.724, 9.113], [8.097, 5.47, 6.257], [6.443, 10.038, 12.634], [2.338, 1.19, 5.692], [6.469, 1.472, 9.677], [5.652, 2.505, 7.326], [5.575, 6.262, 8.886], [6.955, 6.453, 9.729], [7.154, 2.682, 15.009], [0.326, 8.301, 8.318], [6.518, 7.221, 13.341], [5.387, 7.601, 7.926], [7.51, 8.94, 6.859], [6.522, 5.718, 16.988], [3.523, 3.109, 9.758], [2.685, 3.723, 7.66], [7.8, 0.941, 7.45], [0.17, 1.738, 10.433], [9.202, 10.196, 5.304], [7.628, 2.323, 10.501], [0.176, 9.542, 5.635], [1.693, 6.072, 12.119], [9.549, 5.746, 5.556], [1.964, 10.052, 10.042], [1.086, 5.34, 13.442], [5.148, 8.707, 5.664], [6.307, 1.23, 8.097], [0.181, 9.492, 7.249], [9.706, 7.179, 10.781], [2.206, 5.016, 11.013], [8.681, 7.755, 11.884], [4.317, 5.902, 9.838], [8.06, 5.254, 9.417], [5.132, 10.328, 5.92], [5.879, 3.47, 14.263], [1.743, 5.409, 5.72], [5.978, 4.854, 8.162], [4.645, 4.233, 11.852], [0.517, 6.892, 7.527], [2.84, 0.793, 9.483], [3.673, 4.505, 10.539], [0.481, 6.482, 5.953], [0.49, 7.967, 5.168], [2.345, 2.781, 5.235], [3.814, 0.568, 5.375], [9.034, 6.374, 14.208], [9.682, 8.108, 9.444], [7.4, 1.98, 12.058], [2.765, 4.144, 6.09], [6.256, 7.944, 6.595], [7.507, 3.875, 10.075], [3.455, 3.804, 14.198], [8.501, 5.274, 7.832], [0.42, 0.092, 10.322], [6.557, 0.323, 5.257], [7.849, 10.387, 6.188], [7.637, 0.586, 12.959], [0.681, 7.126, 11.432], [1.267, 0.123, 5.063], [0.892, 2.577, 9.25], [5.297, 0.058, 7.546], [2.272, 2.344, 8.406], [1.971, 1.234, 7.276], [5.749, 4.013, 6.772], [7.004, 6.656, 5.977], [8.126, 7.482, 13.389], [9.949, 2.321, 22.502], [10.27, 6.158, 16.797], [7.135, 4.185, 19.292], [5.779, 5.845, 18.846], [0.679, 8.83, 14.09], [3.551, 4.069, 22.928], [2.108, 7.568, 21.407], [4.699, 5.818, 22.495], [2.305, 9.34, 15.373], [7.312, 7.461, 19.307], [0.624, 9.252, 16.687], [9.947, 5.82, 22.51], [5.949, 5.819, 20.91], [5.991, 0.568, 22.876], [6.458, 2.328, 18.683], [2.181, 3.921, 19.308], [8.799, 7.571, 22.937], [3.094, 9.597, 17.431], [8.802, 0.577, 22.937], [7.307, 0.594, 19.318], [8.8, 4.068, 22.932], [4.698, 9.315, 22.5], [7.977, 9.221, 18.582], [0.698, 9.313, 20.925], [3.718, 2.321, 16.432], [0.725, 0.024, 12.807], [4.668, 5.993, 15.167], [0.742, 4.071, 22.875], [6.165, 9.423, 17.605], [8.714, 2.574, 18.198], [1.04, 2.258, 17.57], [3.226, 9.317, 21.113], [4.569, 7.4, 18.637], [2.002, 0.682, 19.314], [1.216, 9.474, 18.557], [8.478, 2.321, 21.113], [0.742, 0.57, 22.875], [7.364, 7.57, 21.403], [9.102, 1.876, 10.102], [3.551, 7.568, 22.927], [9.95, 9.319, 22.512], [2.727, 5.82, 14.689], [8.477, 9.322, 21.126], [3.223, 5.818, 21.112], [4.706, 4.086, 16.125], [0.705, 2.319, 20.919], [1.883, 7.791, 19.285], [4.692, 1.129, 18.776], [0.697, 5.823, 20.923], [3.23, 2.317, 21.118], [5.992, 4.075, 22.875], [3.02, 2.365, 18.284], [3.551, 0.566, 22.931], [10.312, 1.806, 18.968], [8.501, 3.533, 14.979], [6.538, 2.78, 16.572], [9.836, 10.352, 18.788], [7.365, 0.571, 21.409], [8.591, 8.323, 16.994], [8.476, 5.821, 21.122], [5.991, 7.565, 22.871], [4.598, 9.475, 18.748], [7.362, 4.071, 21.403], [9.985, 7.842, 15.569], [4.698, 2.318, 22.508], [7.181, 1.157, 14.48], [5.952, 2.325, 20.925], [2.78, 4.769, 16.47], [0.741, 7.57, 22.885], [5.952, 9.314, 20.918], [2.113, 4.068, 21.402], [2.114, 0.567, 21.404], [5.154, 0.459, 13.938], [2.01, 7.314, 15.744], [2.502, 2.237, 14.953], [4.218, 9.107, 14.54], [6.142, 7.795, 15.708], [0.676, 1.943, 11.951], [1.699, 5.85, 18.118], [4.743, 8.42, 12.368], [3.007, 6.814, 12.791], [9.762, 4.684, 13.818], [4.414, 1.725, 12.776], [9.197, 0.194, 12.894], [1.859, 0.564, 14.364], [3.946, 1.601, 10.867], [8.605, 4.632, 17.057], [4.765, 3.982, 18.271]]}, "structure_after_r2SCAN": {"cell_angstrom": [10.5, 10.5, 28.0], "elements": "Si O O O O O O Si O Si O O Si O Si Si O O O O O O O Si O Si Si Si O Si O O Si O Si O O O Si Si O O O O O O Si Si O O O O O O Si Si O O O O O Si Si O O O O Si O Si O Si Hf O O Hf O O Hf Hf Hf O O Hf O O Hf O O O O O O Hf Hf O O Hf O O O O O O O O Hf O O Hf O O Hf Hf O O Hf O O O O O O Hf O Hf O O O Hf O O O Hf Hf Hf Hf O O O O O Hf Hf Li O Li O La O La La O Li O O O Li La O", "tags": "1110101010101110100110010101011000111110100101100001110011010011010000012111122211122211212122121112111211122212212212112221211112122121212122221111111111111111", "positions_angstrom": [[4.485, 3.46, 13.018], [2.39, 9.826, 11.571], [8.118, 8.838, 14.333], [4.388, 4.452, 5.948], [9.27, 5.721, 10.332], [7.135, 4.186, 5.881], [1.698, 8.755, 9.13], [8.097, 5.47, 6.257], [6.327, 10.212, 12.569], [2.338, 1.19, 5.692], [6.426, 1.477, 9.674], [5.652, 2.505, 7.326], [5.531, 6.257, 8.858], [6.891, 6.454, 9.728], [7.047, 2.903, 14.834], [0.326, 8.301, 8.318], [6.358, 7.368, 13.207], [5.387, 7.601, 7.926], [7.51, 8.94, 6.859], [6.424, 6.114, 16.756], [3.419, 3.132, 9.745], [2.685, 3.723, 7.66], [7.8, 0.941, 7.45], [0.089, 1.817, 10.343], [9.202, 10.196, 5.304], [7.573, 2.362, 10.47], [0.176, 9.542, 5.635], [1.597, 6.191, 11.982], [9.549, 5.746, 5.556], [1.91, 10.107, 10.028], [0.949, 5.514, 13.31], [5.148, 8.707, 5.664], [6.307, 1.23, 8.097], [0.181, 9.492, 7.249], [9.606, 7.261, 10.716], [2.09, 5.104, 10.896], [8.577, 7.848, 11.799], [4.184, 5.93, 9.667], [8.015, 5.28, 9.401], [5.132, 10.328, 5.92], [5.794, 3.699, 14.072], [1.743, 5.409, 5.72], [5.978, 4.854, 8.162], [4.587, 4.396, 11.695], [0.517, 6.892, 7.527], [2.801, 0.83, 9.456], [3.554, 4.578, 10.431], [0.481, 6.482, 5.953], [0.49, 7.967, 5.168], [2.345, 2.781, 5.235], [3.814, 0.568, 5.375], [8.852, 6.535, 14.17], [9.601, 8.155, 9.359], [7.335, 2.112, 12.032], [2.765, 4.144, 6.09], [6.256, 7.944, 6.595], [7.468, 3.903, 10.04], [3.364, 4.088, 14.02], [8.501, 5.274, 7.832], [0.374, 0.162, 10.31], [6.557, 0.323, 5.257], [7.849, 10.387, 6.188], [7.534, 0.722, 12.935], [0.6, 7.266, 11.312], [1.267, 0.123, 5.063], [0.829, 2.593, 9.145], [5.297, 0.058, 7.546], [2.272, 2.344, 8.406], [1.971, 1.234, 7.276], [5.749, 4.013, 6.772], [7.004, 6.656, 5.977], [7.958, 7.598, 13.283], [9.755, 2.835, 22.271], [10.15, 6.57, 16.674], [6.985, 4.676, 19.077], [5.678, 6.324, 18.602], [0.566, 9.032, 13.975], [3.357, 4.584, 22.698], [1.914, 8.082, 21.176], [4.505, 6.332, 22.264], [2.217, 9.609, 15.27], [7.124, 7.978, 19.078], [0.493, 9.523, 16.538], [9.753, 6.334, 22.28], [5.755, 6.333, 20.679], [5.797, 1.082, 22.645], [6.292, 2.826, 18.49], [1.947, 4.372, 19.074], [8.605, 8.085, 22.706], [2.929, 10.09, 17.244], [8.608, 1.091, 22.706], [7.133, 1.095, 19.09], [8.606, 4.583, 22.701], [4.503, 9.829, 22.27], [7.819, 9.74, 18.358], [0.504, 9.827, 20.694], [3.682, 2.64, 16.209], [0.613, 0.196, 12.723], [4.514, 6.288, 14.998], [0.548, 4.586, 22.644], [6.011, 9.93, 17.37], [8.621, 3.092, 18.0], [0.922, 2.696, 17.236], [3.032, 9.831, 20.882], [4.452, 7.846, 18.274], [1.805, 1.21, 19.08], [1.053, 9.963, 18.366], [8.284, 2.835, 20.882], [0.548, 1.084, 22.644], [7.17, 8.084, 21.172], [9.02, 1.88, 10.022], [3.356, 8.082, 22.697], [9.755, 9.833, 22.281], [2.573, 6.053, 14.561], [8.283, 9.836, 20.895], [3.029, 6.332, 20.881], [4.637, 4.426, 15.912], [0.511, 2.833, 20.689], [1.752, 8.297, 19.091], [4.51, 1.583, 18.592], [0.503, 6.337, 20.692], [3.035, 2.831, 20.888], [5.797, 4.589, 22.644], [2.87, 2.848, 18.0], [3.357, 1.08, 22.7], [10.238, 2.317, 18.696], [8.415, 3.704, 14.714], [6.453, 3.149, 16.384], [9.682, 10.87, 18.52], [7.171, 1.085, 21.178], [8.431, 8.8, 16.808], [8.282, 6.335, 20.891], [5.796, 8.079, 22.64], [4.47, 9.982, 18.535], [7.168, 4.585, 21.172], [9.804, 8.192, 15.439], [4.503, 2.832, 22.277], [7.047, 1.334, 14.435], [5.757, 2.839, 20.694], [2.646, 5.004, 16.323], [0.547, 8.084, 22.654], [5.758, 9.828, 20.687], [1.919, 4.582, 21.172], [1.92, 1.081, 21.173], [5.002, 0.654, 13.832], [2.01, 7.598, 15.641], [2.401, 2.5, 14.78], [4.1, 9.373, 14.406], [5.973, 8.168, 15.575], [0.568, 2.103, 11.849], [1.644, 6.348, 17.909], [4.611, 8.597, 12.234], [2.906, 6.945, 12.626], [9.617, 4.854, 13.588], [4.274, 1.931, 12.703], [9.096, 0.352, 12.858], [1.736, 0.799, 14.245], [3.83, 1.673, 10.872], [8.504, 5.006, 16.683], [4.642, 4.395, 18.055]]}, "run_times": ["melt and quench of 2 cells with the learned potential PET-MAD, 64 runs (160 atoms): 3,018 to 5,734 s each on 4 vCPUs (AMD EPYC, Intel Xeon).", "r²SCAN relaxation, 128 runs (160 atoms): 147 to 932 s each on 16 vCPUs (AMD EPYC, Intel Xeon).", "HSE06 single point, 4 runs (160 atoms): 391 to 880 s each on 16 vCPUs (AMD EPYC, Intel Xeon)."]}